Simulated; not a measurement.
{"formula": "PdS2O6F2", "space_group": "P-3", "property": "magnetic ground state among collinear orders", "method": {"name": "r²SCAN+rVV10", "program": "dft", "known_error": "On insulators without a U in our tests, it told rightly whether a magnet has a net moment or is an antiferromagnet in 124 of 135, missed measured ordered moments by 0.4 μB on average, and gave an order to 9 of 22 that really have none. Its competing phases and elements may have used one too. Put on one zero, their energies agreed within 0.13 meV per atom in nine of ten, but about one magnetic run in fifty ended in another state."}, "notes": ["The moments are spins alone, and a site's is that within a sphere whose radius is about 0.4 of its atom's shortest bond.", "Without a U, the gap in r²SCAN+rVV10 of a compound with moments on an open d shell can be several times too narrow."], "caution": "Some of these results are doubtful; see the notes after them.", "values": {"magnetic_order": "ferromagnetic", "kind_of_order_is_decided_in_this_method": false, "net_moment_μB_per_formula_unit": 2.0, "magnetisation_T": 0.16, "site_moments_μB": {"Pd": 1.41, "O": 0.05}, "list_of_orders": [{"order": "spins opposed in none of the Pd–Pd pairs at 4.98 Å and all at 6.91 Å", "energy_meV_per_magnetic_atom": -0.1}, {"order": "parallel spins", "energy_meV_per_magnetic_atom": 0}, {"order": "spins opposed in 2/3 of the Pd–Pd pairs at 4.98 Å and none at 6.91 Å", "energy_meV_per_magnetic_atom": 1.1}, {"order": "spins opposed in 2/3 of the Pd–Pd pairs at 4.98 Å and half at 6.91 Å", "energy_meV_per_magnetic_atom": 1.1}]}, "structure": {"cell": {"a": 4.985, "c": 6.909}, "sites": [["Pd", "1a", 0, 0, 0], ["S", "2d", "1/3", "2/3", 0.238], ["O", "6g", 0.0536, 0.3806, 0.189], ["F", "2d", "1/3", "2/3", 0.4635]], "relaxed_in": "r²SCAN+rVV10", "starting_structure": "a calculated one from the Alexandria database"}, "ground_state": {"method": "r²SCAN+rVV10", "program": "dft", "energy_above_hull_meV_per_atom": 0}, "notes_on_the_results": {"notes": ["By their coarse meshes of k-points, the list's energies can be several meV off.", "The magnetic order is undecided, since the lowest states are too close to rank with confidence. One of them has opposed spins and no net moment, and the values are for another.", "No state is clearly lower than this one, of those found from six collinear starts. The list's distances and energies, per Pd, are from rougher runs with fewer k-points, on the structure relaxed from parallel spins. With the full k-points, and relaxed only where that promised a gain, the best other state lies 0.1 meV per Pd lower. That is so slight that parallel spins are shown by convention. In the rougher runs, an opposed order at +1.1 meV per Pd has a gap in r²SCAN+rVV10 that is 0.10 eV wider than parallel spins'. The list leaves out further states, from +1.2 up."]}}